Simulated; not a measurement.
{"step": "Al(CH3CH(CH2)CH3)2* + IrCl(CO)3* → Al(CH3CH(CH2)CH3)2Cl* + Ir(CO)3*", "abbreviations": {"CH3CH(CH2)CH3": "isobutyl, C4H9"}, "face": "IrAl(110)", "about": "Part of a network of reactions for the thermal atomic layer deposition of IrAl on itself. The slab was cut from the crystal at rev-vdW-DF2's lattice (a = 3.006 Å), and is 6.5 Å thick, with its lowest 50% of atoms held and Al and Ir outermost. In rev-vdW-DF2 it had the lowest surface energy, by only 1 to 3%, of 8 endings of 5 low-index faces that aren't polar, each in its smallest cell, at chemical potentials midway between those of the film's equilibria with its two neighbouring solids. In rev-vdW-DF2's tests of this slab with Cl, CO and an adatom, a finer k-mesh than the energies' moved an energy of adsorption by up to 0.04 eV (2.2%), a wider cell (where the site was the same) by 0.02 eV (1.0%), and more held layers by 0.08 eV (4.1%), where the percentages are of those energies' mean size.", "method": "Plane-wave PAW DFT in our DFT code. rev-vdW-DF2 made the structures and vibrations, from starts that learned potentials proposed, and r²SCAN+rVV10, optB88-vdW and RPBE are single points on those structures. optB88-vdW is close kin to rev-vdW-DF2, so their agreement shows little, and RPBE has no dispersion, so it binds large fragments too weakly. A star marks what is adsorbed. Each fragment is alone in its cell on a clean face, where a film that grows is crowded and rough. Energies are electronic, with no zero-point energy unless they say so. The slab is Al56Ir56, with its lowest 56 atoms held, in a cell of 1.79 nm² by 27.5 Å, with a dipole correction. Its k-mesh is 2×2 shifted for structures and 2×2 shifted for energies, which are extrapolated from a Gaussian smearing of 0.2 eV. Each energy had a search for lower electronic states. rev-vdW-DF2's also tested for a magnet, and the other methods have spin only where it found one. Wavenumbers are with the slab held still, so by the reduced mass the stretch of a bond to one of its atoms is too low, by up to about half where that atom is much the lighter. Reactants and products are each at their lowest found, and apart, from runs that aren't among those timed here. For a metal complex that any cycle doses, a whole silane, H2, O2, O3 and N2O, that is only among the forms in which it lands from the gas. Atoms count as bonded within 1.22 times the sum of their covalent radii plus 0.1 Å, and hollows of different stacking aren't told apart.", "search": "The learned potential PET-MAD began 18 scans and 40 guesses with the bonds half made, and refined the lowest, which it also tried at 24 other places. Another learned potential climbed from 32 copies of the lowest tops. DFT tried 2 of the lowest paths, and a lower one may exist. Moves between sites and conformers are taken to be faster than the step. One calculator jumped between all these structures, which is the likely cause of any warning on its trajectory's energy.", "known_errors": ["Against 15 barriers of small molecules on Ru, Rh, Ir and NiAl, derived from measurements (three are those of functionals that match molecular beams, one of them RPBE), the mean absolute error was 0.41 eV (46% of the mean size) in rev-vdW-DF2, 0.50 (55%) in r²SCAN+rVV10, 0.35 (39%) in optB88-vdW and 0.16 (18%) in RPBE. On average rev-vdW-DF2 put the 7 from the gas 0.56 eV (77%) too low, the 5 splittings on the surface 0.29 eV (31%) too low and the 3 recombinations 0.28 eV (22%) too high. In rev-vdW-DF2, 29 differences between them of over 0.2 eV (0.87 on average) were 58% off, and 86% had the right sign. So rev-vdW-DF2 missed our pass mark (0.2 eV and 25%, with differences under 50% off and 85% right in sign). RPBE met it. Trends between faces are barely tested. No measured case had a halogen, a precursor or a large ligand, or was on Mo or a silicide.", "In all 26 whole reactions that were checked against tabulated enthalpies (of metal halides, carbonyls and RuO₄), all four methods put the way from the gaseous precursor to the film too far uphill, by a mean 1.6 to 1.9 eV a molecule (47% to 57% of the mean size). Their spread doesn't show this error, and how it's shared among the steps is unknown.", "A random 162 steps were searched again on PET-MAD alone, about three times as hard and from another seed. In rev-vdW-DF2 its top was over 0.1 eV lower (about 14% of a typical barrier) in 24, and that much higher in 11. Only 10 of the lower ones were converged saddles that lead to the products, and those were at most 0.5 eV lower.", "As a test of the program alone, VASP made r²SCAN+rVV10 single points on the same structures for 1099 steps of smaller fragments without spin. Its barriers differed from our DFT code's by a mean 0.004 eV (0.6% of their mean size), and by at most 0.03."], "outcome": "On the lowest proposed path DFT couldn't converge this step's saddle, so the barrier is only an estimate, which may be too high or too low. The top is no stationary point: DFT relaxed it with its reacting coordinates held where PET-MAD's path was highest, and with springs on any other bond within the adsorbate that was about to part. ", "in_rev-vdW-DF2": {"apart": {"Al(CH3CH(CH2)CH3)2*": "Al to 1 Ir", "IrCl(CO)3*": "Ir to 1 Al and 2 Ir; C to 1 Al and 1 Ir; O to 1 Al; C to 1 Ir; Cl to 1 Al and 1 Ir", "Al(CH3CH(CH2)CH3)2Cl*": "Al to 1 Al and 1 Ir; Cl to 1 Al and 1 Ir", "Ir(CO)3*": "Ir to 2 Al and 2 Ir; C to 1 Ir (×2)"}, "at_the_top": {"bonds_to_the_slab_Å": {"Al1–Ir(s)": [2.5], "Ir28–Al(s)": [2.56], "Ir28–Ir(s)": [2.8, 2.81], "C29–Ir(s)": [2.05], "C31–Ir(s)": [2.04], "Cl35–Ir(s)": [2.52], "Cl35–Al(s)": [2.61]}, "own_bonds_Å": {"Al1–C2": 2.0, "C2–C5": 1.54, "C5–C7": 1.53, "C5–C11": 1.53, "Al1–C15": 1.99, "C15–C18": 1.53, "C18–C20": 1.53, "C18–C24": 1.53, "Ir28–C29": 1.99, "C29–O30": 1.19, "Ir28–C31": 2.02, "C31–O32": 1.19, "Ir28–C33": 1.88, "C33–O34": 1.16}, "bader_charge_e": -0.74, "bader_charges_e": {"Al1": 2.1, "C2": -0.67, "C5": 0.08, "C7": 0.02, "C11": 0.02, "C15": -0.66, "C18": 0.07, "C20": 0.01, "C24": 0.03, "Ir28": 0.05, "C29": 0.76, "O30": -1.11, "C31": 0.77, "O32": -1.11, "C33": 0.94, "O34": -1.09, "Cl35": -0.62}, "work_function_eV": {"clean": 5.18, "with_it": 5.39}, "d_band_centre_of_the_bonded_atoms_when_clean_eV": -1.7, "largest_move_of_a_slab_atom_Å": 0.19, "wavenumbers_cm-1": "43i 33 39 41 46 52 60 63 68 69 78 80 85 90 101 111 119 127 143 176 190 205 223 225 229 238 240 268 278 323 339 372 375 386 403 412 415 422 436 468 477 498 522 567 573 580 606 647 808 810 890 893 932 936 938 942 977 994 1026 1042 1125 1135 1151 1155 1169 1177 1266 1280 1286 1294 1342 1344 1359 1361 1376 1380 1423 1428 1431 1436 1442 1446 1447 1452 1737 1754 1995 2614 2793 2827 2850 2889 2909 2912 2918 2924 2931 2981 2981 2982 2986 2991 2991 2996 3014", "structure_Å": "Al1 0.00 0.00 2.31; C2 -1.62 0.78 3.19; H3 -2.50 0.50 2.57; H4 -1.75 0.21 4.13; C5 -1.68 2.28 3.50; H6 -1.40 2.85 2.59; C7 -0.71 2.66 4.63; H8 -1.01 2.16 5.56; H9 -0.71 3.74 4.80; H10 0.32 2.34 4.40; C11 -3.11 2.73 3.86; H12 -3.81 2.49 3.05; H13 -3.46 2.21 4.77; H14 -3.15 3.81 4.04; C15 0.99 -1.25 3.51; H16 0.21 -2.04 3.63; H17 1.03 -0.73 4.48; C18 2.34 -1.90 3.20; H19 2.35 -2.20 2.12; C20 3.50 -0.93 3.43; H21 4.46 -1.37 3.11; H22 3.36 0.02 2.89; H23 3.58 -0.69 4.50; C24 2.55 -3.21 3.97; H25 2.54 -3.02 5.06; H26 1.76 -3.94 3.74; H27 3.52 -3.67 3.71; Ir28 1.94 5.33 2.07; C29 2.54 7.22 1.95; O30 2.66 8.10 2.74; C31 -0.08 5.33 1.97; O32 -0.94 5.49 2.78; C33 2.38 4.93 3.85; O34 2.68 4.65 4.93; Cl35 1.74 2.31 2.04; Ir(s) 0.16 -0.08 -0.19; Al(s) 2.73 4.26 -0.12; Ir(s) 0.12 5.17 -0.06; Ir(s) 2.67 6.98 -0.08; Al(s) 0.14 2.52 -0.01; Ir(s) 2.67 1.58 -0.19"}}, "notes": ["Whatever has over nine atoms other than H is in a wider cell than the rest. Each energy is taken against its own cell's clean slab.", "In rev-vdW-DF2, optB88-vdW, RPBE the top lies below the reactants or the products, so the barrier is only the rise to the higher of those."], "run_times": ["a search for a fragment's poses with the learned potential PET-MAD (139 atoms): 2,557 s on 16 vCPUs (Intel Xeon).", "a search for a step's saddles with the learned potential PET-MAD (147 atoms): 2,837 s on 16 vCPUs (AMD EPYC).", "rev-vdW-DF2 search for a saddle and its ends in our DFT code, with the learned potential PET-MAD choosing the steps (147 atoms): 7,541 s on 16 vCPUs (Intel Xeon).", "rev-vdW-DF2 relaxation of a slab in our DFT code (112 atoms): 81 s on 16 vCPUs (AMD EPYC).", "rev-vdW-DF2 single point on a slab in our DFT code, with a search for lower electronic states, 3 runs (112 to 147 atoms): 55 to 711 s each on 16 vCPUs (AMD EPYC, Intel Xeon).", "r²SCAN+rVV10 single point on a slab in our DFT code, with a search for lower electronic states, 2 runs (112 to 147 atoms): 202 to 408 s each on 16 vCPUs (AMD EPYC, Intel Xeon).", "optB88-vdW single point on a slab in our DFT code, with a search for lower electronic states, 2 runs (112 to 147 atoms): 88 to 100 s each on 16 vCPUs (AMD EPYC).", "RPBE single point on a slab in our DFT code, with a search for lower electronic states, 2 runs (112 to 147 atoms): 48 to 57 s each on 16 vCPUs (AMD EPYC).", "searches for saddles and their ends with a learned potential, and not DFT (147 atoms): 51 s on one shared H100.", "rev-vdW-DF2 force constants of an adsorbate by finite differences in our DFT code, 6 runs (147 atoms): 1,136 to 4,572 s each on 16 vCPUs (AMD EPYC, Intel Xeon)."]}